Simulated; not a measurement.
{"formula": "MoTe2", "space_group": "Cmce", "property": "surface energy and band edges", "of": {"face": "(0 0 1)", "termination": "Te, with Mo at 1.79 Å beneath it as cut", "pattern": "2 of 2 that end so"}, "method": {"name": "r²SCAN+rVV10 on a slab, with HSE06 for the band edges that are marked so", "program": "dft", "known_error": "In our tests on ten faces, ionisation energies were on average 0.4 eV off in HSE06 and 0.8 in r²SCAN, and up to 1.1 and 1.7 too low (MgO), and seven faces' affinities 0.3 and 0.4 eV off on average, and up to 0.9 and 1.2; the surface energy is untested."}, "notes": ["Layers, chains or molecules can stay where the learned potential left them, with forces under the limit, so the outer atoms' moves are unsure.", "The cut breaks no bond between nearest neighbours.", "The slab is bare and stoichiometric. A learned potential (PET-OMat) chose its cut and starting positions, from which r²SCAN+rVV10 relaxed it, with its middle held. A reconstruction may have been missed.", "The values leave out spin–orbit coupling.", "The remaining notes are on the crystal's structure and ground state.", "Without spin–orbit coupling, a narrow gap in r²SCAN+rVV10 of a compound of Sb, Te, Hg or Tl can be too wide as well as too narrow."], "structure": {"cell": {"a": 3.551, "b": 6.132, "c": 28.989}, "sites": [["Mo", "8f", 0, 0.001, 0.125], ["Te", "8f", 0, 0.1674, 0.3132], ["Te", "8f", 0, 0.1673, 0.4368]], "relaxed_in": "r²SCAN+rVV10", "starting_structure": "a calculated one from the Open Quantum Materials Database", "slab": {"atoms": 24, "thickness_A": 58.0, "surface_cell": {"a": 3.55, "b": 3.54, "gamma": 120.1}}}, "values": {"surface_energy_J_per_m2": 0.17, "cleavage_energy_meV_per_A2": 21.1, "ionisation_energy_eV": 5.0, "electron_affinity_eV": 4.01, "ionisation_energy_hse06_eV": 5.15, "electron_affinity_hse06_eV": 3.82, "gap_at_face_eV": 0.99, "tensile_surface_stress_averaged_over_directions_N_per_m": 0.1, "outer_atoms_move_out_from_slab_middle_A": {"Te": 0.0}}, "measured": ["Measured on Te2Mo (P63/mmc): electron affinity 4.14 eV (film, 5.6 nm, UPS valence edge combined with the Tauc gap).", "Measured on MoTe2 (P63/mmc): ionisation energy 4.9 eV ((0001) face, photoemission)."], "ground_state": {"method": "r²SCAN+rVV10", "program": "dft", "energy_above_hull_meV_per_atom": 12, "magnetic_order": "none"}, "notes_on_the_results": {"notes": ["Another cut of this face gives 0.17 J/m².", "The remaining notes are on the crystal's structure and ground state.", "The crystal's relaxation began in space group C222_1 with 12 atoms in the primitive cell, and ended within 0.03 Å of the higher symmetry of space group Cmce.", "The crystal lies 12 meV per atom above another structure of this formula, a measured one (COD 9009147) in space group P6_3/mmc."]}, "run_times": {"this_property": ["The learned potential PET-OMat, first guess at the structure, which DFT may not use (12 atoms): 8 s on 4 vCPUs (AMD EPYC).", "The learned potential PET-OMat, screening and relaxations of candidate slabs (at most 128 atoms, 15 faces): 6.0 min on 16 vCPUs (AMD EPYC).", "r²SCAN+rVV10 relaxation in a fixed cell, 4 runs (25 k-points, cell with vacuum, 2 steps): from 6 s (12 atoms) to 35 s (24 atoms) on 16 vCPUs, summing to 65 s.", "r²SCAN+rVV10 single point, 5 runs (12 atoms): from 8 s (36 k-points) to 12 s (16 k-points, cell with vacuum) on 4 vCPUs (AMD EPYC), summing to 50 s.", "r²SCAN+rVV10 single point, 2 runs (24 atoms, 36 k-points, cell with vacuum): 15 to 16 s each on 16 vCPUs (AMD EPYC).", "r²SCAN+rVV10 single point with band energies, 2 runs (24 atoms, 36 k-points, bands at 43 k-points, cell with vacuum): 38 to 43 s each on 16 vCPUs (AMD EPYC).", "r²SCAN+rVV10 single point with band energies, 2 runs (12 atoms, bands at 1 k-point): 7 s (36 k-points) and 10 s (64 k-points) on 4 vCPUs (AMD EPYC).", "HSE06 single point with band energies (12 atoms, 64 k-points, bands at 5 k-points): 2.1 min on 16 vCPUs (AMD EPYC).", "HSE06 single point, 2 runs (12 atoms, 16 k-points, cell with vacuum): 18 s each on 16 vCPUs (AMD EPYC).", "Together these used 3.2 vCPU-hours.", "These runs were for 2 cuts of its faces together."]}}